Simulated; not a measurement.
{"formula": "LaOBr", "space_group": "P4/nmm", "property": "relaxed structure and ground state", "method": {"name": "PBEsol", "program": "VASP 6.6.1", "in_general": "The crystal is relaxed with density functional theory in VASP, a plane-wave PAW code, using PBEsol, a GGA functional, with spin. DFT starts from a learned potential's guess (PET-MAD or PET-OMat) where that lies near the starting structure, and from the starting structure too where the guess goes far. A few collinear magnetic orders are tried wherever a moment survives, and the relaxation keeps the starting symmetry unless such an order lowers it. All this is at 0 K, for perfectly ordered crystals, without zero-point energy, spin–orbit coupling, a Hubbard U or long-range dispersion forces. VASP gives the energies, forces and stresses, and our own optimiser moves the atoms and the cell, with the stress corrected for the finite cutoff."}, "structure": {"origin_choice": 2, "cell": {"a": 4.11, "c": 7.343}, "sites": [["La", "2c", 0.25, 0.25, 0.1621], ["O", "2a", 0.75, 0.25, 0], ["Br", "2c", 0.25, 0.25, 0.636]], "relaxed_in": "PBEsol", "starting_structure": "a measured one from the Crystallography Open Database", "before_relaxation": {"space_group": "P4/nmm", "origin_choice": 2, "cell": {"a": 4.159, "c": 7.392}, "sites": [["La", "2c", 0.25, 0.25, 0.1622], ["O", "2a", 0.75, 0.25, 0], ["Br", "2c", 0.25, 0.25, 0.6349]]}}, "values": {"volume_Å3_per_atom": 20.67, "density_g_per_cm3": 6.29, "formation_energy_eV_per_atom": -3.045, "band_gap_eV": 3.57, "least_direct_gap_eV": 3.57, "magnetic_order": "none"}, "measured": ["Measured at an unlisted temperature: a = 4.159 Å and c = 7.392 Å (Haeuseler and Jung, Materials Research Bulletin 21, 1291, 1986; COD 1530049). The relaxed volume is 3.0% smaller. In the measured cell, the relaxed fractional coordinates put every atom within 0.01 Å of its measured place."], "notes_on_the_results": {"notes": ["Relaxed LaOBr: space group P4/nmm, 6 atoms in the primitive cell, 20.67 Å³ per atom, 6.29 g/cm³", "Neighbours: La has 4 O at 2.37 Å and 5 Br (4 at 3.26 and 1 at 3.48 Å) [1 more Br at 3.86 Å]. O has 4 La at 2.37 Å. Br has 5 La (4 at 3.26 and 1 at 3.48 Å). The shortest La–La distance is 3.76 Å.", "Formation energy: −3.045 eV per atom, from double hcp La (space group P6_3/mmc), O₂ molecules and solid Br₂ (space group Cmce).", "Magnetism: no moments survive from a start with parallel spins.", "Band gap (PBEsol): 3.57 eV, direct, at Γ."]}, "run_times": {"this_calculation": ["VASP, PBEsol single point, 2 runs (6 atoms): 19 s (150 k-points) and 21 s (75 k-points, spin-polarised, light settings) on 16 vCPUs (AMD EPYC).", "The learned potential PET-OMat, finite-difference Hessian to precondition DFT's relaxation (6 atoms): 9 s on 4 vCPUs (Intel Xeon).", "VASP, PBEsol relaxation (6 atoms, 75 k-points, 6 steps): 87 s on 16 vCPUs (AMD EPYC).", "VASP, PBEsol single point with band energies (6 atoms, 64 k-points, bands at 69 k-points): 35 s on 16 vCPUs (AMD EPYC).", "Together these used 44 vCPU-minutes."]}}